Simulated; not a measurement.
{"formula": "CaTi2O5", "space_group": "Pbam", "property": "surface energy and band edges", "of": {"face": "(0 1 0)", "termination": "half a plane of Ti2O2, with O at 0.48 Å beneath it as cut"}, "method": {"name": "r²SCAN on a slab, with HSE06 for the band edges that are marked so", "program": "dft", "known_error": "In our tests on ten faces, ionisation energies were on average 0.4 eV off in HSE06 and 0.8 in r²SCAN, and up to 1.1 and 1.7 too low (MgO), and seven faces' affinities 0.3 and 0.4 eV off on average, and up to 0.9 and 1.2; the surface energy is untested."}, "notes": ["The band edges are the crystal's own, and leave out the face's states in the gap.", "The cut leaves half of one plane on each side, and a face that ends in a whole plane can have very different values.", "The cut breaks 18.1 Ti–O (1.90 to 2.03 Å) and 9.0 Ca–O (2.42 to 2.45 Å) bonds per nm², for the two new faces together.", "The slab is bare and stoichiometric. A learned potential (PET-OMat) chose its cut and starting positions, from which r²SCAN relaxed it, with its middle held. A reconstruction may have been missed.", "The remaining notes are on the crystal's structure and ground state.", "In a wide-gap oxide of Ti, V, Nb, Ta, Mo or W, the gap in r²SCAN is typically 0 to 15% below the measured edge of absorption, by our tests."], "caution": "Some of these results are doubtful; see the notes after them.", "values": {"surface_energy_J_per_m2": 1.35, "ionisation_energy_eV": 7.92, "electron_affinity_eV": 4.82, "ionisation_energy_hse06_eV": 8.67, "electron_affinity_hse06_eV": 4.38, "gap_at_face_eV": 2.36, "filled_surface_states_above_valence_top_eV": 0.73, "tensile_surface_stress_averaged_over_directions_N_per_m": 1.1, "outer_atoms_move_out_from_slab_middle_A": {"Ti": -0.37, "O": -0.67}}, "structure": {"cell": {"a": 7.559, "b": 8.531, "c": 5.854}, "sites": [["Ca", "4g", 0.1362, 0.3353, 0], ["Ti", "4e", 0, 0, 0.2407], ["Ti", "4h", 0.1152, 0.6424, 0.5], ["O", "4f", 0, 0.5, 0.2871], ["O", "4g", 0.1566, 0.0564, 0], ["O", "4h", 0.1585, 0.0742, 0.5], ["O", "8i", 0.1046, 0.7946, 0.2606]], "relaxed_in": "r²SCAN", "starting_structure": "a guess, made by putting other elements into another crystal's structure, and relaxing or resizing it with learned potentials", "slab": {"atoms": 96, "thickness_A": 25.6, "surface_cell": {"a": 5.85, "b": 7.56, "gamma": 90.0}}}, "ground_state": {"method": "r²SCAN", "program": "dft", "energy_above_hull_meV_per_atom": 0, "magnetic_order": "none"}, "notes_on_the_results": {"notes": ["Relaxing forms new Ti–O bonds of 2.07 Å in place of severed ones.", "It moves O atoms by up to 2.6 Å, so the values are of a face that has rearranged, and may no longer end as it was cut."]}, "run_times": {"this_property": ["The learned potential PET-OMat, first guess at the structure, which DFT may not use (32 atoms): 13 s on 4 vCPUs (AMD EPYC).", "The learned potential PET-OMat, screening and relaxations of candidate slabs, 3 runs (at most 128 atoms): from 3.8 min (1 face) to 16 min (13 faces) on 16 vCPUs (AMD EPYC), summing to 25 min.", "r²SCAN relaxation in a fixed cell, 6 runs (cell with vacuum): from 32 s (64 atoms, 9 k-points, 8 steps) to 3.2 min (192 atoms, 3 k-points, 11 steps) on 16 vCPUs (AMD EPYC), summing to 8.3 min.", "r²SCAN single point, 10 runs: from 14 s (64 atoms, 6 k-points, cell with vacuum) to 3.4 min (192 atoms, 8 k-points, cell with vacuum) on 16 vCPUs (AMD EPYC), summing to 9.9 min.", "r²SCAN single point, 2 runs (32 atoms, 36 k-points): 23 to 26 s each on 4 vCPUs (AMD EPYC).", "r²SCAN single point with band energies, 3 runs (cell with vacuum): from 80 s (96 atoms, 12 k-points, bands at 29 k-points) to 5.7 min (192 atoms, 8 k-points, bands at 22 k-points) on 16 vCPUs (AMD EPYC), summing to 9.4 min.", "r²SCAN single point with band energies, 2 runs (32 atoms, bands at 1 k-point): 17 s (24 k-points) and 19 s (16 k-points) on 4 vCPUs (AMD EPYC).", "HSE06 single point with band energies (32 atoms, 16 k-points, bands at 4 k-points): 34 s on 16 vCPUs (AMD EPYC).", "HSE06 single point, 3 runs (cell with vacuum): from 78 s (64 atoms, 6 k-points) to 4.3 min (128 atoms, 3 k-points) on 16 vCPUs (AMD EPYC), summing to 9.0 min.", "Together these used 17 vCPU-hours.", "These runs were for 3 cuts of its faces together."]}}